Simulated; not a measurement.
{"formula": "CaCO3", "space_group": "P321", "property": "lattice thermal conductivity", "of": {"temperature_K": 600}, "method": {"name": "the phonons' Boltzmann equation with three-phonon, four-phonon and isotope scattering, and wave-like tunnelling between branches, on forces from r²SCAN", "program": "The DFT code, phono3py 4.13 and FourPhonon 1.3, with our own scripts for the force constants", "known_error": "In our tests near 300 K, some in PBEsol, crystals that were too anharmonic for this method or had imaginary modes came out at 0.3 to 4 times the measured value."}, "notes": ["The crystal is taken as perfectly ordered, and any mixing of its elements on one kind of site, as in a solid solution, would usually lower the conductivity, and greatly if their masses differ widely.", "An element's sites are numbered in the order in which the structure lists them.", "Wavevectors q are in the reciprocal axes of the conventional cell.", "The remaining notes are on the crystal's structure and ground state.", "The gap in r²SCAN is typically 20 to 30% too narrow, by our tests."], "caution": "Some of these results are doubtful; see the notes after them.", "structure": {"cell": {"a": 4.978, "c": 8.618}, "sites": [["Ca", "1a", 0, 0, 0], ["Ca", "2d", "1/3", "2/3", 0.3347], ["C", "1b", 0, 0, 0.5], ["C", "2d", "1/3", "2/3", 0.8296], ["O", "3f", 0.7417, 0, 0.5], ["O", "6g", 0.077, 0.4063, 0.8297]], "relaxed_in": "r²SCAN", "starting_structure": "a calculated one from the Materials Project"}, "values": {"conductivity_W_per_m_K": null}, "ground_state": {"method": "r²SCAN", "program": "dft", "energy_above_hull_meV_per_atom": 8, "magnetic_order": "none"}, "notes_on_the_results": {"notes": ["The conductivity isn't settled, since the calculation gives its phonons a mean width of 22.6% of their frequencies, counting none as over 100%, which is too wide for the method, whose limit is 8%. That width may be the method's error, since the crystal has stiff bonds, with phonons up to 1555 cm⁻¹, and where such bonds swing, as in a molecular ion, this method can overstate four-phonon scattering. Without four-phonon scattering, whose calculated rates are unsure once they are so high, the mean width would be 5.7%. The fitted force constants give no imaginary phonon.", "The solution itself came to 1.29 W/(m K), as a mean over directions. That and the figures below may be far off, and count as no values. In our tests, crystals that were too anharmonic mostly came out at 0.4 to 0.9 times their measured conductivities, but CuI at 4 times. The force constants were fitted to the forces in 92 randomly displaced supercells, with Born charges found by perturbation theory with r²SCAN.", "By direction, the solution came to 1.41 W/(m K) in the plane of a and b, and 1.06 along c.", "The heat capacity is 2.79 MJ/(m³ K). In displacements as large as classical thermal motion's, the cubic forces are 18% of the harmonic ones. The strongest bonds set that figure, which says little of a loosely held atom. Over all the modes, most of which carry little heat, the phonons' widths are on average 22.6% of their frequencies, and would be 5.7% without four-phonon scattering. Four-phonon collisions make 62% of the scattering of those that carry the heat.", "Half of the heat is carried by phonons below 124 cm⁻¹, and nine tenths below 348, in a spectrum that reaches 1555 and whose widest gap runs from 1097 to 1406. Half is carried by free paths of over 0.44 nm, in modes that hold 4.4% of the heat capacity. Half is carried by phonons that are faster than 2.6 km/s, and half by those that live longer than 0.18 ps. These medians follow whichever modes still carry the heat, so more scattering can raise them.", "By frequency, in steps of 100 cm⁻¹ from zero, the shares of the heat are 43, 24, 15, 12, 0, 0, 0 and 2%, with 4% above 800. By branch, counted from the lowest at each wavevector, the first 6 carry 13, 10, 16, 3, 4 and 3%, and the other 39 together 51%.", "These are the 8 modes with the largest shares of the heat on this mesh of 605 wavevectors, each with its number of equivalent wavevectors, its frequency, speed and lifetime, and their joint share: branch 3 at q = (0, 0, 1/5), ×2, 46 cm⁻¹, 5.9 km/s, 4.8 ps, 8.6%; branch 2 at q = (1/11, 0, 1/5), ×6, 34 cm⁻¹, 3.4 km/s, 3.4 ps, 4.5%; branch 3 at q = (1/11, 0, 0), ×6, 53 cm⁻¹, 7.3 km/s, 0.48 ps, 3.1%; branch 1 at q = (1/11, 1/11, 1/5), ×12, 43 cm⁻¹, 3.9 km/s, 0.75 ps, 2.1%; branch 1 at q = (0, 1/11, 1/5), ×6, 34 cm⁻¹, 4.2 km/s, 0.89 ps, 1.8%; branch 2 at q = (1/11, 0, 0), ×6, 28 cm⁻¹, 4.2 km/s, 0.72 ps, 1.5%; branch 1 at q = (0, 0, 1/5), ×2, 21 cm⁻¹, 3.1 km/s, 3.1 ps, 1.5%; branch 3 at q = (0, 1/11, 1/5), ×6, 58 cm⁻¹, 4.6 km/s, 0.56 ps, 1.4%. The modes nearest Γ also stand for the longer waves that the mesh misses, so their shares, and those of the lowest frequencies, depend on the mesh. The four-phonon rates are sampled at random, so the lifetime and share of a mode that is scattered mostly that way can be far off.", "It would be 83% higher without four-phonon scattering, the same with one isotope of each element, and the same by relaxation times, which treat every collision as resisting the flow. Tunnelling between modes gives 76% of it, or 0.99 W/(m K), which is left out of the shares of the heat above. Our own correction for the longest sound waves, which phono3py's mesh samples poorly, gives 3% of the conductivity. In grains of 100 nm, whose walls scatter every phonon, it is 1.28 W/(m K), or 99% as much. Of the heat in those grains, tunnelling aside, half is carried below 127 cm⁻¹ and nine tenths below 349, and the lowest three branches carry 37%. With the bulk crystal's tunnelling, the conductivity within such a grain is 1.41 W/(m K) along a, 1.41 along b and 1.03 along c. Tunnelling isn't calculated again for the mean values without four-phonon scattering, with one isotope of each element and in grains, but is held at 0.99 W/(m K).", "By the fitted force constants, the lowest optical mode at Γ is 72 cm⁻¹, with 73% of its kinetic energy on O (66% on O2) and 18% on Ca (17% on Ca2); and the lowest mode of the waves that double the cell, at M, is 36 cm⁻¹, moving the atoms mostly perpendicular to c, with 54% of its kinetic energy on O (45% on O2) and 45% on Ca (31% on Ca2 and 14% on Ca1). Under 40 cm⁻¹ the fit can be off by tens of cm⁻¹, and can hide a weak instability.", "At 600 K its phonons are strongly damped. Heat then also shifts their frequencies, which is left out, and can change the value by a third or more. The widths and the four-phonon share may be too high, and the conductivity too low, since the crystal has stiff bonds, with phonons up to 1555 cm⁻¹, and where such bonds swing, as in a molecular ion, this method can overstate four-phonon scattering.", "A separate calculation of its harmonic spectrum, by frozen waves, found no imaginary mode at its own wavevectors.", "The remaining notes are on the crystal's structure and ground state.", "The crystal's relaxation began in space group C2 with 15 atoms in the primitive cell, and ended within 0.03 Å of the higher symmetry of space group P321.", "The crystal lies 8 meV per atom above another structure of this formula, a measured one (COD 9000965) in space group R-3c."]}, "run_times": {"this_property": ["Drawing of randomly displaced supercells: 2 s on 4 vCPUs (AMD EPYC).", "r²SCAN single point, 78 runs: from 8 s (75 atoms, 4 k-points) to 17 s (75 atoms, 2×2×2 k-mesh) on 16 vCPUs (AMD EPYC), summing to 13 min.", "r²SCAN single point, 18 runs: from 11 s (45 atoms, 6 k-points) to 17 s (45 atoms, 2×2×2 k-mesh) on 4 vCPUs (AMD EPYC), summing to 4.4 min.", "r²SCAN DFPT permittivity and Born charges with their ground state (15 atoms, 48 k-points, further k-points of its own for the field's response): 10 s on 16 vCPUs (AMD EPYC).", "phono3py and FourPhonon, phonon Boltzmann transport with three-phonon scattering and randomly sampled four-phonon processes, after a fit of force constants to given forces (15 atoms, 605 three-phonon q-points): 3.6 min on 16 vCPUs (AMD EPYC).", "Together these used 4.9 vCPU-hours."]}}